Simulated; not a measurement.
{"formula": "V5P3N", "space_group": "P6_3/mcm", "property": "electric field gradients and quadrupole couplings", "method": {"name": "r²SCAN", "program": "dft", "known_error": "In our tests on 74 crystals, none a known magnet or with a U, 83 quadrupole couplings lay typically 10% from the measured ones, but small ones can be far off, and in four salts with nearly degenerate d orbitals Fe's Mössbauer splittings were mostly 1.6 to 3 times too large."}, "notes": ["The gradients are for atoms at rest. Vzz is the tensor's principal value of largest size. A coupling is the size of eQVzz/h, for the isotope's tabulated quadrupole moment Q (Stone, IAEA, INDC(NDS)-0833, 2021). A site's number counts its element's sites in the structure's order.", "The gradients are those of the magnetic state, whose order, uneven filling of the orbitals or slight distortion can give a site a gradient or an asymmetry that the structure's symmetry forbids. Where it makes a site's atoms differ, the largest is given. An NQR line leaves out the hyperfine field of that order, which would split it."], "caution": "Some of these results are doubtful; see the notes after them.", "structure": {"cell": {"a": 6.836, "c": 5.068}, "sites": [["V", "4d", "1/3", "2/3", 0], ["V", "6g", 0.2306, 0, 0.25], ["P", "6g", 0.5951, 0, 0.25], ["N", "2b", 0, 0, 0]], "relaxed_in": "r²SCAN", "starting_structure": "a calculated one from the Materials Project"}, "values": {"sites": {"V1": {"Vzz_1e21_V_per_m2": -1.17, "asymmetry": 0.0, "Vzz_axis": "along c (towards a neighbouring V)", "isotope": "51V", "quadrupole_coupling_size_MHz": 1.47, "highest_NQR_line_MHz": 0.316}, "V2": {"Vzz_1e21_V_per_m2": 4.82, "asymmetry": 0.09, "Vzz_axis": "along c", "isotope": "51V", "quadrupole_coupling_size_MHz": 6.06, "highest_NQR_line_MHz": 1.3}, "P": {"Vzz_1e21_V_per_m2": 5.78, "asymmetry": 0.48}, "N": {"Vzz_1e21_V_per_m2": -0.49, "asymmetry": 0.0, "isotope": "14N", "quadrupole_coupling_size_MHz": 0.242, "highest_NQR_line_MHz": 0.181}}}, "ground_state": {"method": "r²SCAN", "program": "dft", "energy_above_hull_meV_per_atom": 95, "magnetic_order": "antiferromagnetic"}, "notes_on_the_results": {"notes": ["By Löwdin's projections, V1's d orbitals hold 4.22 electrons, and dxy + dx²−y² − (dxz + dyz)/2 − dz² is +0.05, with z along the axis of Vzz; V2's d orbitals hold 4.01 electrons, and dxy + dx²−y² − (dxz + dyz)/2 − dz² is +0.22, with z along the axis of Vzz. These counts move charge from anions to cations, so they compare only between sites with like neighbours, and to about 0.03 electron. A positive imbalance makes Vzz more positive, but uneven p orbitals, which aren't counted, often outweigh it.", "At P and N, a coarser mesh of k-points may change the gradient by up to a quarter, or by 0.04 × 10²¹ V/m² where it is small.", "The remaining notes are on the crystal's structure and ground state.", "DFT often gives a metal weak moments that the real one lacks, so this one's may not be real."]}, "run_times": {"this_property": ["r²SCAN single point with electric field gradients, 2 runs (18 atoms, spin-polarised): 77 s (640 k-points) and 3.5 min (1,300 k-points) on 16 vCPUs (AMD EPYC).", "r²SCAN single point (18 atoms, 640 k-points, spin-polarised): 1.7 min on 16 vCPUs (AMD EPYC).", "Together these used 1.7 vCPU-hours."]}}